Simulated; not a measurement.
{"formula": "Ba3AlSb3", "space_group": "Cmce", "property": "electric field gradients and quadrupole couplings", "method": {"name": "r²SCAN+rVV10", "program": "dft", "known_error": "In our tests on 74 crystals, 83 quadrupole couplings of various elements lay typically 10% from the measured ones, and within 25% four times in five, though small ones can be far off."}, "notes": ["The gradients are for atoms at rest. Vzz is the tensor's principal value of largest size. A coupling is the size of eQVzz/h, for the isotope's tabulated quadrupole moment Q (Stone, IAEA, INDC(NDS)-0833, 2021). A site's number counts its element's sites in the structure's order.", "Spin–orbit coupling is left out, which can move the gradients at and beside Sb. In our tests it moved some heavy elements' by next to nothing, and Bi's in Bi₂Se₃ by over half.", "The remaining notes are on the crystal's structure and ground state.", "Without spin–orbit coupling, a narrow gap in r²SCAN+rVV10 of a compound of Sb, Te, Hg or Tl can be too wide as well as too narrow.", "With spin–orbit coupling a gap in r²SCAN+rVV10 is usually too narrow, so it needn't be nearer the real one than the gap without."], "caution": "Some of these results are doubtful; see the notes after them.", "structure": {"cell": {"a": 21.16, "b": 7.212, "c": 14.128}, "sites": [["Ba", "8f", 0, 0.1845, 0.1483], ["Ba", "16g", 0.1744, 0.1941, 0.8707], ["Al", "8d", 0.415, 0, 0], ["Sb", "8f", 0, 0.2049, 0.3989], ["Sb", "16g", 0.1589, 0.1996, 0.6197]], "relaxed_in": "r²SCAN+rVV10", "starting_structure": "a calculated one from the Materials Project"}, "values": {"sites": {"Ba1": {"Vzz_1e21_V_per_m2": 5.11, "asymmetry": 0.98, "isotope": "137Ba", "quadrupole_coupling_size_MHz": 29.2, "highest_NQR_line_MHz": 16.8}, "Ba2": {"Vzz_1e21_V_per_m2": 4.38, "asymmetry": 0.57, "isotope": "137Ba", "quadrupole_coupling_size_MHz": 25.0, "highest_NQR_line_MHz": 13.2}, "Al": {"Vzz_1e21_V_per_m2": -0.58, "asymmetry": 0.71, "isotope": "27Al", "quadrupole_coupling_size_MHz": 2.06, "highest_NQR_line_MHz": 0.571}, "Sb1": {"Vzz_1e21_V_per_m2": -15.6, "asymmetry": 0.62, "Vzz_axis": "at 90° to its shortest bond (to Al)", "isotope": "121Sb", "quadrupole_coupling_size_MHz": 205, "highest_NQR_line_MHz": 57.8}, "Sb2": {"Vzz_1e21_V_per_m2": 18.6, "asymmetry": 0.28, "Vzz_axis": "towards a neighbouring Al", "isotope": "121Sb", "quadrupole_coupling_size_MHz": 244, "highest_NQR_line_MHz": 72.1}}}, "ground_state": {"method": "r²SCAN+rVV10", "program": "dft", "energy_above_hull_meV_per_atom": 0, "magnetic_order": "none"}, "notes_on_the_results": {"notes": ["By Löwdin's projections, Sb1's p orbital along the axis of Vzz holds 1.43 electrons, and the two across it 1.21 each on average; Sb2's p orbital along the axis of Vzz holds 1.14 electrons, and the two across it 1.40 each on average. These counts move charge from anions to cations, so they compare only between sites with like neighbours, and to about 0.03 electron. In our tests such counts followed large changes of a gradient, but not always those of about 10%.", "Where the asymmetry is near 1, Vzz's sign and axis say little.", "The remaining notes are on the crystal's structure and ground state.", "Learned potentials relaxed some other structures of this formula and put them higher, and DFT didn't calculate them, so one may still be lower.", "The ground state's band edges weren't searched for again with spin–orbit coupling, so its gap with that may be too wide."]}, "run_times": {"this_property": ["r²SCAN+rVV10 single point with electric field gradients (28 atoms, 45 k-points): 19 s on 16 vCPUs (AMD EPYC).", "r²SCAN+rVV10 single point (28 atoms, 45 k-points): 33 s on 16 vCPUs (AMD EPYC).", "Together these used 14 vCPU-minutes."]}}